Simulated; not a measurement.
{"what": "The passage of one Cd atom through graphene with a six-atom hole (one ring) whose 6 rim atoms are replaced by O.", "series": ["Metals through graphene with a six-atom hole (one ring) whose 6 rim atoms are replaced by O (the metal changes)", "Cd through openings in graphene (the opening changes)"], "method": "Plane-wave PAW DFT in our DFT code, with a smooth cutoff about 540 eV, Gaussian smearing of 0.05 eV, a dipole correction and a search for lower electronic states at each minimum and top. Structures, and every value that names no other method, are from r²SCAN+rVV10 on a shifted 2×2 k-mesh, at its own lattice constant. The values of HSE06+rVV10, rev-vdW-DF2, RPBE are single points at those structures, and not their own minima or saddles. HSE06's rVV10 has our DFT code's own fitted damping. RPBE has no dispersion. Each value under energies includes the change that r²SCAN+rVV10 gave on a shifted 4×4 k-mesh. The periodic cell is neutral, with one guest, and the sheet free-standing, with no substrate, metal film or field. Energies are static, with no zero-point or thermal terms, and with collinear spin and no spin–orbit coupling.", "search": "The learned potential PET-MAD-S 1.6 proposed the structures: it dropped the atom on up to ten spots of each face (or of one, where they're alike) and put it at 16 random places in the sheet, all within 3.4 Å of the defect's middle, and relaxed 3 ways through, of which 1 had its minima relaxed in DFT. The minima and tops given here were then relaxed in r²SCAN+rVV10, with every atom free and the cell fixed, the tops by a climbing elastic band. The atom was also dropped into the widest channel in r²SCAN+rVV10 itself. The path is the lowest over all those hops, which may be joined through copies by symmetry. Hops that looked far lower than the highest weren't climbed. No path was tried on which the atom stays behind in place of one of the sheet's, so a lower route may exist.", "lab_check": "The barriers are unchecked, as we found no measured one for a metal's passage through a known opening. Against related measurements, mostly on supported sheets or bulk crystals, r²SCAN+rVV10 missed two of our marks. Taking a top under the free atom's energy plus 0.3 eV as passable, it gave 4 of 5 reported outcomes (3 of them inferred with DFT's help), but not the only one that was blocked, Au at bilayer silica. For K on graphene it gave a binding 46% (0.46 eV) stronger, and a height just over 7% lower, than those on graphite, against marks of 25% and 7%. It met our marks on 6 bond lengths in graphene's holes (1.2% off on average; 4 are EXAFS fits of N-doped carbon powders) and on adatoms' sites and magnetism (5 of 6 right, but not Co's site).", "known_errors": "The search can miss a lower path or minimum. A second one, with other random starts and twice the effort, moved 5 of 58 random cases' barriers by over 0.1 eV: one down by 0.4 eV (53%), and four up by 8 to 14%. Another learned potential led DFT to a barrier over 0.1 eV lower in 2 of 27 (by 4 to 5%), and to such a deeper minimum in 1 of 28 (by 7% of its binding). Cells about twice as large moved 10 barriers by 0.05 eV on average (1.5% of their mean, but 45% of the smallest), and their binding energies by up to 7%, though the cases that depend most on the k-mesh weren't among them. In 4 cases VASP, on the same structures, differed by up to 0.02 eV in the barrier (at most 8%) and up to 0.13 eV in the binding energy (29% of that one).", "definitions": "A minimum counts if the guest has pulled none of the sheet's atoms from its place and lies within 4.2 Å of the defect's axis, or else only where no other was found. A landing is the lowest such one that an atom dropped from that side relaxed into, which can lie within the sheet, or at which the proposed paths stopped at over 0.5 Å from the middle on that side, if the way from there has the same top. A barrier is the path's top over that landing, so it leaves out the energy to get away again afterwards. The binding energy is the free atom's and the empty sheet's, less that of the deepest minimum that counts, which needn't lie on the path. A height is over the sheet's middle plane, as that lies about the atom. The solid metal is hcp Cd.", "empty_sheet": {"cell": "C60O6", "unstrained_lattice_constant_A": 2.455, "faces_are_alike": true, "widest_straight_channel_radius_to_the_nuclei_A": 2.83, "buckling_A": 0.0, "cell_moment_muB": {"r²SCAN+rVV10": 0.0, "HSE06+rVV10": 0.0, "rev-vdW-DF2": 0.0, "RPBE": 0.0}, "work_function_of_the_upper_face_eV": 4.06, "about": "This is the lowest form that was found from starts near the plain cut. One whose atoms have hopped to other sites could be lower.", "largest_move_as_the_opening_relaxed_A": 0.04}, "free_atom_moment_muB": {"r²SCAN+rVV10": 0.0, "HSE06+rVV10": 0.0, "rev-vdW-DF2": 0.0, "RPBE": 0.0}, "energies": {"barrier_from_above_eV": {"r²SCAN+rVV10": 0.63, "HSE06+rVV10": 0.7, "rev-vdW-DF2": 0.75, "RPBE": 1.15}, "binding_energy_eV": {"r²SCAN+rVV10": 0.21, "HSE06+rVV10": 0.2, "rev-vdW-DF2": 0.15, "RPBE": -0.14}, "top_over_the_free_atom_eV": {"r²SCAN+rVV10": 0.42, "HSE06+rVV10": 0.5, "rev-vdW-DF2": 0.6, "RPBE": 1.29}, "deepest_minimum_over_the_solid_metal_eV": {"r²SCAN+rVV10": 1.12}, "top_over_the_solid_metal_eV": {"r²SCAN+rVV10": 1.75}, "deepest_minimum_over_an_adatom_on_the_perfect_sheet_eV": {"r²SCAN+rVV10": -0.03, "HSE06+rVV10": -0.02, "rev-vdW-DF2": -0.01, "RPBE": 0.02}, "top_over_an_adatom_on_the_perfect_sheet_eV": {"r²SCAN+rVV10": 0.59, "HSE06+rVV10": 0.68, "rev-vdW-DF2": 0.74, "RPBE": 1.17}}, "agreement": {"barrier_from_above": "The 4 functionals span 0.52 eV (83% of r²SCAN+rVV10's value), and agree on the sign.", "binding_energy": "The 4 functionals span 0.35 eV (167% of r²SCAN+rVV10's value), and differ in sign.", "top_over_the_free_atom": "The 4 functionals span 0.87 eV (207% of r²SCAN+rVV10's value), and agree on the sign."}, "rates": {"about": "log₁₀ of the passages a second of an atom at the upper landing, by Arrhenius's law with an assumed, and not calculated, attempt frequency of 10¹³ per second. It leaves out getting away on the far side, and the atom's leaving by easier ways.", "at_100_C": {"r²SCAN+rVV10": 4.5, "HSE06+rVV10": 3.5, "rev-vdW-DF2": 2.9, "RPBE": -2.5, "spread_in_decades": 7.0}, "at_400_C": {"r²SCAN+rVV10": 8.3, "HSE06+rVV10": 7.8, "rev-vdW-DF2": 7.4, "RPBE": 4.4, "spread_in_decades": 3.9}}, "landing_from_above": {"height_A": 2.14, "nearest_neighbours_A": {"O": [3.54, 3.54, 3.54, 3.55, 3.56, 3.56]}, "guest_hirshfeld_moment_muB": 0.0, "guest_bader_charge_e": 0.06, "largest_move_of_a_sheet_atom_A": 0.02, "cell_moment_muB": {"r²SCAN+rVV10": 0.0, "HSE06+rVV10": 0.0, "rev-vdW-DF2": 0.0, "RPBE": 0.0}, "work_function_of_the_upper_face_eV": 4.24}, "top_of_the_path": {"height_A": -0.0, "nearest_neighbours_A": {"O": [2.84, 2.84, 2.84, 2.84, 2.84, 2.84]}, "guest_hirshfeld_moment_muB": 0.0, "guest_bader_charge_e": 0.17, "largest_move_of_a_sheet_atom_A": 0.02, "cell_moment_muB": {"r²SCAN+rVV10": 0.0, "HSE06+rVV10": 0.0, "rev-vdW-DF2": 0.0, "RPBE": 0.0}, "work_function_of_the_upper_face_eV": 3.65, "energy_of_bending_the_sheet_alone_eV": 0.02}, "path": {"about": "From above to below, in r²SCAN+rVV10, without the finer mesh. Energies count from the landing from above, and the images' include the smearing's entropy.", "steps": [{"minimum_eV": 0.0, "height_A": 2.14, "nearest_neighbours_A": {"O": [3.54, 3.54, 3.54, 3.55, 3.56, 3.56]}}, {"hop": "climbed", "top_eV": 0.63, "images_height_A": [2.14, 1.53, 0.75, -0.0, -0.5, -1.16, -1.53, -2.14], "images_eV": [0.0, 0.07, 0.38, 0.63, 0.5, 0.18, 0.07, 0.0], "images_cell_moment_muB": [0, 0, 0, 0, 0, 0, 0, 0]}, {"minimum_eV": 0.0, "height_A": -2.14, "nearest_neighbours_A": {"O": [3.54, 3.54, 3.54, 3.55, 3.56, 3.56]}}], "crosses_this_far_from_the_axis_A": 0.0}, "structures": {"about": "Cartesian positions in Å, from r²SCAN+rVV10, of the guest and of 24 of the sheet's atoms about its way.", "cell": [[14.728, 0.0, 0.0], [-7.364, 12.755, 0.0], [0.0, 0.0, 14.0]], "empty": ["C -1.21 3.51 0.00", "O 0.00 2.83 0.00", "C -1.23 4.93 0.00", "C 2.43 -2.80 0.00", "C 3.66 -3.53 0.00", "O 2.45 -1.41 0.00", "O 2.45 1.41 0.00", "C 3.64 0.70 0.00", "C 1.21 3.51 0.00", "C 2.43 2.80 0.00", "C 1.23 4.93 0.00", "C 3.64 -0.70 0.00", "C 4.89 -1.40 0.00", "C 4.89 1.40 0.00", "C 3.66 3.53 0.00", "C -3.64 0.70 0.00", "C -2.43 -2.80 0.00", "C -1.21 -3.51 0.00", "C -3.64 -0.70 0.00", "O -2.45 -1.41 0.00", "O -2.45 1.41 0.00", "C -2.43 2.80 0.00", "O 0.00 -2.83 0.00", "C 1.21 -3.51 0.00"], "landing_from_above": ["Cd 0.01 0.01 2.14", "C -1.21 3.51 0.00", "O 0.00 2.82 -0.01", "C -1.23 4.93 0.01", "C 2.43 -2.80 0.00", "C 3.66 -3.53 0.00", "O 2.45 -1.41 -0.01", "O 2.45 1.41 -0.02", "C 3.64 0.70 -0.01", "C 1.21 3.51 0.00", "C 2.43 2.80 0.00", "C 1.23 4.93 0.01", "C 3.64 -0.70 0.00", "C 4.89 -1.40 0.00", "C 4.89 1.40 -0.01", "C 3.66 3.53 0.00", "C -3.64 0.70 0.00", "C -2.43 -2.80 0.00", "C -1.21 -3.51 0.00", "C -3.64 -0.70 0.00", "O -2.45 -1.41 -0.01", "O -2.45 1.41 -0.01", "C -2.43 2.80 0.00", "O 0.00 -2.82 -0.01", "C 1.21 -3.51 -0.01"], "top_of_the_path": ["Cd 0.00 0.00 0.00", "C -1.22 3.52 0.00", "O 0.00 2.84 0.00", "C -1.23 4.94 0.00", "C 2.44 -2.81 0.00", "C 3.66 -3.54 0.00", "O 2.46 -1.42 0.00", "O 2.46 1.42 0.00", "C 3.65 0.70 0.00", "C 1.22 3.52 0.00", "C 2.44 2.81 0.00", "C 1.23 4.94 0.00", "C 3.65 -0.70 0.00", "C 4.89 -1.40 0.00", "C 4.89 1.40 0.00", "C 3.66 3.54 0.00", "C -3.65 0.70 0.00", "C -2.44 -2.81 0.00", "C -1.22 -3.52 0.00", "C -3.65 -0.70 0.00", "O -2.46 -1.42 0.00", "O -2.46 1.42 0.00", "C -2.44 2.81 0.00", "O 0.00 -2.84 0.00", "C 1.22 -3.52 0.00"]}, "run_times": ["relaxation with r²SCAN+rVV10 in our DFT code (2 atoms): 4 s on 8 vCPUs (AMD EPYC).", "starting structures, relaxed by the learned potential PET-MAD-S 1.6 (66 atoms): 47 s on 4 vCPUs (AMD EPYC).", "r²SCAN+rVV10 relaxations in our DFT code, with searches for lower electronic states, 9 runs (66 to 67 atoms): 65 to 395 s each on 16 vCPUs (AMD EPYC, Intel Xeon).", "a search for resting places and paths, by the learned potential PET-MAD-S 1.6 (67 atoms): 246 s on 8 vCPUs (Intel Xeon).", "r²SCAN+rVV10 climbing elastic band in our DFT code, with a search for lower electronic states at its top (67 atoms): 236 s on 16 vCPUs (AMD EPYC).", "single points in our DFT code, with searches for lower electronic states, by r²SCAN+rVV10, rev-vdW-DF2, RPBE, 4 runs (1 to 67 atoms): 30 to 309 s each on 16 vCPUs (AMD EPYC, Intel Xeon).", "HSE06+rVV10 single point in our DFT code, started from r²SCAN+rVV10's, with searches for lower electronic states, 3 runs (1 to 67 atoms): 18 to 33 s each on one H100.", "single points in our DFT code, with searches for lower electronic states, by r²SCAN+rVV10 (66 atoms): 69 s on 16 vCPUs (AMD EPYC).", "HSE06+rVV10 single point in our DFT code, started from r²SCAN+rVV10's, with searches for lower electronic states (66 atoms): 24 s on one H200.", "r²SCAN+rVV10 relaxation of the solid metal in our DFT code (2 atoms): 16 s on 8 vCPUs (Intel Xeon)."]}